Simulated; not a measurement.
{"material": "amorphous SiO₂/largely crystalline HfO₂ with an oxide layer of 50% Be and 50% Ce", "family": "dipole layers between amorphous silica and largely crystalline hafnia", "design": {"dopant": "Be", "codopant": "Ce", "share": 50}, "added_cations_1e14_per_cm2": {"Be": 3.63, "Ce": 3.63}, "method": "Learned potentials made this structure. NEP89 quenched the two films, and PET-MAD relaxed them, and then, with every mass set to 25 u, melted the middle of the stack at 5000 K, held it at 3200 K for 4.5 ps, cooled it to 1400 K in 9 ps and then to 100 K, and relaxed it. r²SCAN at 500 eV (PAW, Γ point, dipole correction) then relaxed it for up to 12 steps, towards 0.12 eV/Å. Atoms tagged 0 stayed where the potentials put them, and those tagged 2 moved as one body. The undoped stacks' and crystalline oxides' values were calculated beforehand in the DFT code, with the same PAW files. A threshold shift is the vacuum step of a blank, which is the same stack with a layer of HfO₂, less this stack's.", "check_against_measurements": "This method missed its check: for six elements, differences between mean shifts were 0.32 V off, where 0.25 was allowed and predicting no change gives 0.44. That supports a large change's direction, and not its size. The other quantities are unchecked. No measured shift was compared for Be. No measured shift was compared for Ce.", "limits": "There is no silicon channel, gate metal or fixed charge, and the layer was put at the interface by hand. The potentials have no explicit long-range electrostatics. PET-MAD's energies favour large dipoles more than r²SCAN's do, so it probably exaggerates differences between layers. The slab's free faces can set its gap. The melt's height is fixed by an assumed volume for each oxide, which the added thickness mostly repeats.", "note": "This is one small glass. Its step scatters from glass to glass by 0.6 to 1.2 V, depending on the layer, so only the mean of many is a prediction. A state's shares are as the DFT code divides it among the atoms, and another division would give other shares.", "zero_of_the_shifts": "The blank only adds HfO₂ to HfO₂, which should shift nothing, yet its vacuum step lies 0.26 ± 0.05 V from that of the stack with no layer, for an unknown cause. So the zero of these shifts is unsure by about that much, and those from the blank were mostly more negative than the measured ones.", "threshold_shift_of_all_cells_V": {"mean": -0.338, "standard_error": 0.061, "cells": 125, "mean_from_the_stack_with_no_layer": -0.088}, "r2SCAN": {"vacuum_step_hafnia_less_silica_eV": -1.358, "slab_gap_eV": 1.431, "highest_filled_state_shares": {"Si": 0.0, "O": 0.95, "Hf": 0.05, "Be": 0.0, "Ce": 0.0}, "lowest_empty_state_shares": {"Si": 0.0, "O": 0.03, "Hf": 0.0, "Be": 0.0, "Ce": 0.97}, "threshold_shift_V": -0.507, "largest_force_left_eV_per_angstrom": 0.116, "dopants": {"Be": {"effective_coordination_number": 3.23, "oxygen_bond_angstrom": 1.586, "share_of_its_oxygens_on_Si": 0.6, "share_of_its_oxygens_on_Hf": 0.3}, "Ce": {"effective_coordination_number": 5.29, "oxygen_bond_angstrom": 2.259, "share_of_its_oxygens_on_Si": 0.65, "share_of_its_oxygens_on_Hf": 0.4}}, "Si_O_Si_bridges": 37, "oxygens_on_one_Si": 23, "O_O_bonds": 0}, "structure_from_the_learned_potentials": {"cell_angstrom": [10.5, 10.5, 28.0], "elements": "Si O O O O Si O Si O O O O O O O O Si O O O O Si Si O Si Si Si Si O O O O O O O O O Si O O O Si Si O O O Si O Si Si Si Si O O Si O O O O O O O Si Si O O Si Si O Si O O O O O O O Hf O O O O O O Hf Hf Hf Hf Hf Hf Hf O O Hf Hf Hf Hf Hf Hf Hf Hf Hf Hf O O O O O Hf O O O Hf O O Hf O O O O O O O O O O O O O Hf O O Hf O O O O O Hf O O O O O O O O O O Be O Ce O Ce Ce O Ce Be O Be O Be O O", "tags": "00000110011001011111111110001000100000011011111001110100100101001111111022111212111212111222212111111221221221112122111222122212221122221112211211111111111111111111", "positions_angstrom": [[9.438, 1.567, 7.138], [3.667, 6.087, 7.297], [10.252, 8.343, 5.517], [7.912, 2.169, 7.29], [0.241, 3.894, 8.419], [0.307, 1.875, 14.564], [9.163, 6.59, 12.624], [0.986, 3.529, 7.045], [6.335, 0.138, 7.052], [6.695, 5.392, 11.043], [5.654, 7.65, 11.755], [3.45, 8.221, 8.82], [4.907, 9.695, 5.16], [1.222, 2.193, 10.564], [9.073, 8.654, 8.016], [5.128, 1.913, 13.547], [1.0, 3.258, 11.77], [8.282, 1.015, 12.99], [10.498, 4.545, 11.094], [3.61, 8.134, 13.358], [7.961, 5.239, 14.888], [6.278, 6.84, 10.516], [9.826, 7.984, 12.095], [0.222, 2.599, 13.057], [9.749, 4.701, 9.398], [6.342, 1.71, 7.407], [2.511, 9.424, 8.23], [1.383, 8.343, 5.72], [8.164, 4.2, 12.474], [2.467, 2.821, 7.168], [5.47, 8.047, 7.1], [5.261, 2.635, 6.591], [6.589, 2.718, 11.293], [9.355, 0.16, 6.357], [1.267, 4.969, 6.371], [10.402, 2.577, 6.282], [9.43, 6.233, 8.757], [3.481, 10.419, 5.572], [10.253, 1.352, 8.532], [1.731, 10.317, 9.355], [5.291, 6.504, 9.293], [2.72, 5.62, 6.05], [5.714, 7.186, 18.324], [8.418, 3.919, 9.658], [5.874, 1.768, 8.952], [0.692, 8.353, 12.823], [4.68, 0.543, 12.794], [7.583, 8.795, 5.772], [6.082, 9.27, 6.237], [8.621, 0.142, 11.664], [5.201, 8.198, 13.219], [8.992, 7.68, 9.283], [2.229, 6.995, 5.287], [0.053, 5.573, 14.451], [9.071, 9.065, 6.428], [2.196, 9.582, 5.002], [2.407, 3.787, 12.336], [1.453, 8.596, 7.326], [3.56, 4.339, 5.384], [7.505, 7.695, 9.9], [3.37, 10.364, 7.212], [10.026, 8.016, 10.481], [4.518, 7.212, 8.109], [3.714, 2.834, 6.071], [10.064, 0.298, 10.95], [7.463, 0.325, 10.557], [1.235, 5.949, 15.427], [6.208, 1.402, 10.484], [8.941, 0.806, 18.957], [0.584, 0.887, 9.833], [4.925, 0.685, 11.194], [3.457, 1.497, 5.141], [0.322, 9.897, 20.972], [3.827, 2.123, 21.18], [1.889, 7.469, 15.475], [5.964, 7.444, 14.436], [5.532, 3.511, 19.25], [7.325, 0.651, 22.56], [5.629, 4.74, 13.478], [7.321, 9.897, 20.973], [4.176, 6.809, 17.741], [5.375, 8.662, 19.255], [6.401, 5.762, 17.304], [5.573, 7.058, 22.991], [7.351, 4.716, 18.862], [3.825, 0.649, 22.559], [2.059, 2.292, 17.621], [7.388, 9.902, 18.789], [6.158, 5.632, 15.283], [2.073, 8.488, 21.456], [9.074, 3.241, 21.476], [9.072, 4.615, 22.945], [2.075, 1.801, 22.996], [9.154, 7.69, 17.331], [5.574, 8.488, 21.456], [0.33, 10.165, 18.867], [2.202, 7.658, 17.615], [9.276, 2.277, 17.552], [3.83, 10.22, 18.669], [3.824, 5.04, 18.964], [5.398, 2.508, 17.418], [7.323, 5.907, 22.57], [3.823, 5.908, 22.57], [0.179, 0.236, 14.442], [9.073, 7.057, 22.991], [5.572, 9.862, 22.923], [5.845, 0.672, 18.472], [2.071, 4.615, 22.945], [5.575, 3.24, 21.477], [2.136, 0.826, 19.092], [9.002, 5.982, 18.522], [2.036, 3.542, 19.347], [0.323, 5.907, 22.569], [3.309, 9.236, 17.061], [3.822, 4.648, 20.991], [0.324, 0.651, 22.559], [0.344, 3.562, 17.412], [8.452, 9.78, 16.931], [7.068, 8.009, 17.792], [0.322, 4.649, 20.99], [5.573, 4.616, 22.944], [7.324, 4.65, 20.99], [2.115, 8.802, 19.338], [0.324, 2.126, 21.18], [9.076, 9.86, 22.924], [2.072, 7.057, 22.989], [5.542, 3.558, 15.638], [3.824, 7.371, 21.174], [0.323, 7.371, 21.172], [9.074, 8.486, 21.456], [9.134, 3.558, 19.333], [3.791, 1.282, 17.201], [2.076, 3.24, 21.476], [9.075, 1.8, 22.998], [7.323, 7.37, 21.173], [7.326, 2.125, 21.182], [0.412, 1.031, 17.349], [7.423, 3.153, 17.468], [0.344, 4.938, 18.838], [5.576, 1.8, 22.998], [2.075, 9.862, 22.924], [2.072, 6.085, 19.053], [9.132, 8.728, 19.326], [3.819, 9.896, 20.971], [1.736, 2.292, 15.282], [5.718, 6.073, 19.547], [8.973, 7.664, 15.326], [3.123, 0.376, 13.188], [5.632, 9.795, 13.327], [7.488, 3.898, 10.856], [9.427, 2.293, 15.383], [7.276, 2.725, 14.108], [3.687, 3.767, 17.434], [2.022, 9.281, 14.179], [8.316, 9.966, 14.847], [8.678, 9.149, 12.401], [3.527, 3.446, 14.161], [6.75, 4.99, 12.496], [2.566, 5.032, 15.192], [9.4, 5.098, 12.256], [7.017, 1.046, 15.408], [9.147, 6.274, 14.468], [0.633, 6.123, 17.002], [0.397, 8.717, 17.448]]}, "structure_after_r2SCAN": {"cell_angstrom": [10.5, 10.5, 28.0], "elements": "Si O O O O Si O Si O O O O O O O O Si O O O O Si Si O Si Si Si Si O O O O O O O O O Si O O O Si Si O O O Si O Si Si Si Si O O Si O O O O O O O Si Si O O Si Si O Si O O O O O O O Hf O O O O O O Hf Hf Hf Hf Hf Hf Hf O O Hf Hf Hf Hf Hf Hf Hf Hf Hf Hf O O O O O Hf O O O Hf O O Hf O O O O O O O O O O O O O Hf O O Hf O O O O O Hf O O O O O O O O O O Be O Ce O Ce Ce O Ce Be O Be O Be O O", "tags": "00000110011001011111111110001000100000011011111001110100100101001111111022111212111212111222212111111221221221112122111222122212221122221112211211111111111111111111", "positions_angstrom": [[9.438, 1.567, 7.138], [3.667, 6.087, 7.297], [10.252, 8.343, 5.517], [7.912, 2.169, 7.29], [0.241, 3.894, 8.419], [0.388, 1.999, 14.424], [9.194, 6.678, 12.532], [0.986, 3.529, 7.045], [6.335, 0.138, 7.052], [6.79, 5.477, 11.009], [5.706, 7.748, 11.701], [3.45, 8.221, 8.82], [4.907, 9.695, 5.16], [1.296, 2.252, 10.474], [9.073, 8.654, 8.016], [5.193, 2.026, 13.481], [1.087, 3.345, 11.65], [8.325, 1.089, 12.926], [10.563, 4.624, 11.028], [3.627, 8.292, 13.208], [7.986, 5.435, 14.697], [6.311, 6.901, 10.479], [9.862, 8.075, 12.025], [0.29, 2.716, 12.927], [9.765, 4.716, 9.384], [6.342, 1.71, 7.407], [2.511, 9.424, 8.23], [1.383, 8.343, 5.72], [8.253, 4.283, 12.42], [2.467, 2.821, 7.168], [5.47, 8.047, 7.1], [5.261, 2.635, 6.591], [6.634, 2.784, 11.295], [9.355, 0.16, 6.357], [1.267, 4.969, 6.371], [10.402, 2.577, 6.282], [9.43, 6.233, 8.757], [3.481, 10.419, 5.572], [10.253, 1.352, 8.532], [1.755, 10.331, 9.354], [5.308, 6.514, 9.289], [2.72, 5.62, 6.05], [5.89, 7.34, 18.133], [8.458, 3.905, 9.66], [5.876, 1.835, 8.94], [0.696, 8.458, 12.789], [4.716, 0.661, 12.735], [7.583, 8.795, 5.772], [6.082, 9.27, 6.237], [8.662, 0.218, 11.596], [5.221, 8.332, 13.134], [9.013, 7.687, 9.267], [2.229, 6.995, 5.287], [0.103, 5.678, 14.285], [9.071, 9.065, 6.428], [2.196, 9.582, 5.002], [2.494, 3.896, 12.194], [1.453, 8.596, 7.326], [3.56, 4.339, 5.384], [7.528, 7.761, 9.869], [3.37, 10.364, 7.212], [10.075, 8.074, 10.421], [4.518, 7.212, 8.109], [3.714, 2.834, 6.071], [10.127, 0.372, 10.951], [7.513, 0.416, 10.49], [1.292, 6.066, 15.253], [6.252, 1.486, 10.454], [9.092, 0.956, 18.764], [0.631, 0.927, 9.804], [4.963, 0.766, 11.141], [3.457, 1.497, 5.141], [0.506, 10.058, 20.762], [4.01, 2.284, 20.97], [1.998, 7.559, 15.289], [5.963, 7.604, 14.375], [5.706, 3.655, 19.056], [7.509, 0.812, 22.351], [5.656, 4.9, 13.354], [7.504, 10.058, 20.764], [4.367, 6.955, 17.512], [5.539, 8.808, 19.045], [6.583, 5.9, 17.143], [5.756, 7.218, 22.782], [7.523, 4.868, 18.678], [4.008, 0.81, 22.35], [2.231, 2.44, 17.427], [7.557, 10.055, 18.607], [6.201, 5.784, 15.167], [2.257, 8.649, 21.247], [9.257, 3.402, 21.266], [9.255, 4.776, 22.736], [2.258, 1.962, 22.786], [9.346, 7.814, 17.181], [5.757, 8.648, 21.246], [0.499, 10.318, 18.66], [2.369, 7.8, 17.404], [9.439, 2.44, 17.381], [3.994, 10.362, 18.447], [4.009, 5.184, 18.758], [5.582, 2.627, 17.246], [7.506, 6.068, 22.361], [4.006, 6.069, 22.36], [0.215, 0.364, 14.312], [9.256, 7.217, 22.782], [5.755, 10.023, 22.713], [6.008, 0.81, 18.293], [2.255, 4.776, 22.735], [5.758, 3.4, 21.267], [2.312, 0.974, 18.875], [9.159, 6.14, 18.389], [2.213, 3.702, 19.141], [0.506, 6.068, 22.36], [3.467, 9.371, 16.831], [4.005, 4.808, 20.781], [0.508, 0.812, 22.35], [0.521, 3.718, 17.209], [8.649, 9.931, 16.765], [7.245, 8.161, 17.594], [0.506, 4.81, 20.78], [5.756, 4.777, 22.735], [7.507, 4.81, 20.78], [2.301, 8.951, 19.117], [0.507, 2.287, 20.971], [9.26, 10.021, 22.714], [2.256, 7.218, 22.78], [5.671, 3.704, 15.47], [4.007, 7.532, 20.965], [0.506, 7.531, 20.963], [9.257, 8.647, 21.247], [9.316, 3.703, 19.13], [3.962, 1.419, 16.983], [2.259, 3.401, 21.266], [9.258, 1.96, 22.788], [7.506, 7.531, 20.964], [7.509, 2.286, 20.972], [0.565, 1.189, 17.161], [7.588, 3.308, 17.271], [0.515, 5.078, 18.646], [5.76, 1.961, 22.789], [2.258, 10.023, 22.715], [2.249, 6.228, 18.8], [9.32, 8.879, 19.113], [4.002, 10.057, 20.762], [1.835, 2.406, 15.102], [5.888, 6.234, 19.362], [9.078, 7.816, 15.161], [3.156, 0.554, 13.113], [5.667, 9.922, 13.274], [7.536, 3.962, 10.848], [9.526, 2.469, 15.23], [7.345, 2.836, 14.007], [3.869, 3.9, 17.239], [2.064, 9.438, 14.089], [8.352, 10.042, 14.729], [8.687, 9.219, 12.314], [3.627, 3.582, 14.006], [6.871, 5.14, 12.473], [2.608, 5.12, 15.074], [9.511, 5.172, 12.236], [7.091, 1.186, 15.355], [9.201, 6.428, 14.309], [0.68, 6.292, 16.816], [0.577, 8.876, 17.232]]}, "run_times": ["melt and quench of 2 cells with the learned potential PET-MAD, 64 runs (164 atoms): 2,115 to 5,025 s each on 4 vCPUs (AMD EPYC, Intel Xeon).", "r²SCAN relaxation, 128 runs (164 atoms): 393 to 2,494 s each on 16 vCPUs (AMD EPYC, Intel Xeon).", "HSE06 single point, 4 runs (164 atoms): 397 to 763 s each on 16 vCPUs (AMD EPYC)."]}